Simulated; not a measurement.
{"formula": "CuRhF5", "space_group": "C2/c", "property": "refractive index and optical absorption", "method": {"name": "r²SCAN+rVV10 by independent particles, moved to HSE06's gap, without excitons, local fields, phonons or spin–orbit coupling", "program": "dft", "known_error": "We have no test on magnets, and in our tests on 54 other crystals with direct gaps over 1.2 eV, it missed the refractive index measured below the gap by 3% on average."}, "notes": ["The onsets share the error of HSE06's gap. In our tests on 44 magnetic insulators of 3d metals, HSE06 missed the measured gap, mostly an edge of absorption, by 0.7 eV on average, and was usually too wide.", "The remaining notes are on the crystal's structure and ground state.", "Without a U, the gap in r²SCAN+rVV10 of a compound with moments on an open d shell can be several times too narrow.", "r²SCAN+rVV10 can choose the wrong magnetic order, or give one to a crystal that really has none."], "caution": "Some of these results are doubtful; see the notes after them.", "values": {"refractive_index_at_long_wavelengths": 1.72, "electronic_permittivity": 2.95, "refractive_index_at_589_nm": 1.75, "refractive_index_at_589_nm_by_polarisation": {"along b": 1.64, "at 29° from a": 1.74, "at 44° from c": 1.87}, "birefringence_at_long_wavelengths": 0.203, "birefringence_at_589_nm": 0.234, "abbe_number": 24, "onset_of_direct_absorption_at_1_per_μm_eV": 3.45, "onset_above_band_gap_eV": 0.1, "onset_of_direct_absorption_at_10_per_μm_eV": 3.83, "direct_absorption_at_589_nm_per_μm": 0, "efficiency_of_an_ideal_solar_cell_0.5_μm_thick_by_direct_absorption_percent": 1.5}, "structure": {"cell": {"a": 5.662, "b": 8.948, "c": 7.121, "beta": 105.27}, "sites": [["Cu", "4e", 0, 0.4633, 0.25], ["Rh", "4a", 0, 0, 0], ["F", "4e", 0, 0.0952, 0.25], ["F", "8f", 0.1728, 0.4035, 0.952], ["F", "8f", 0.2204, 0.1583, 0.6419]], "relaxed_in": "r²SCAN+rVV10", "starting_structure": "a calculated one from the Alexandria database"}, "ground_state": {"method": "r²SCAN+rVV10", "program": "dft", "energy_above_hull_meV_per_atom": 135, "magnetic_order": "antiferromagnetic", "kind_of_order_is_decided_in_this_method": false}, "notes_on_the_results": {"notes": ["Every transition is moved up by 2.63 eV, which makes the least direct gap 3.36 eV, as in HSE06. That is also its band gap, to within 0.02 eV.", "The transition across r²SCAN+rVV10's least direct gap is forbidden or nearly so: its Kane energy 2|p|²/m is under 0.01 eV. No transition at that point up to 3.0 eV higher has a mean Kane energy of 1 eV.", "Some polarisation reaches 1 per μm at 3.44 eV, and at 3.66 eV all of them do, a spread of 0.22 eV. The first polarisation lies at 6° from a and the last at 10° from c, 71° apart.", "Up to 10 eV, the mean ε₂, smoothed by 0.1 eV, has 5 peaks, of which the lowest in energy and the most prominent are 1.0 at 3.9 eV, 2.1 at 5.1 eV, 1.3 at 7.7 eV and 4.1 at 8.7 eV.", "The shift exceeds the gap that it corrects, so the strength of the absorption near the edge is uncertain. Where that absorption is strong, the index is uncertain too, even at long wavelengths. In a magnet one shift for all transitions is crude, and those within an ion's own shell, which colour many such crystals, are missing. Local fields would lower the index and the absorption most for light polarised perpendicular to its layers. In our tests on four layered semiconductors, that index less the one within the layers was 0.2 to 0.6 too high, so a large birefringence may be half the real one, and a small one many times too small or of the wrong sign.", "The remaining notes are on the crystal's structure and ground state.", "The magnetic order is undecided, since the lowest states are too close to rank with confidence.", "The gap depends on the order: in r²SCAN+rVV10 and on the same k-points, another state, with a net moment of 1.0 μB per formula unit, has a gap that is 0.05 eV narrower."]}, "run_times": {"this_property": ["HSE06 single point with band energies (28 atoms, 24 k-points, bands at 7 k-points, spin-polarised): 1.9 min on 16 vCPUs (AMD EPYC).", "r²SCAN+rVV10 single point with independent-particle optics (28 atoms, 120 k-points, 240 bands, k·p interpolation between the k-points, spin-polarised): 2.7 min on 16 vCPUs (AMD EPYC).", "r²SCAN+rVV10 single point with independent-particle optics (28 atoms, 120 k-points, 1 k-point for the optics, 56 empty bands, spin-polarised): 2.5 min on 16 vCPUs (AMD EPYC).", "Together these used 1.9 vCPU-hours."]}}